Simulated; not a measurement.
{"formula": "CrVO3", "space_group": "R3c", "property": "effective masses", "method": {"name": "r²SCAN+U without spin–orbit coupling or phonons, as the bare bands' conductivity masses, averaged over each edge's carriers at 300 K", "program": "The DFT code and BoltzTraP2 26.3.1"}, "notes": ["A carrier's mass is the harmonic mean over directions.", "The distance to the next band is the least at one k-point, among the states within 0.1 eV of the edge.", "The moments are held in their order, which a real crystal may have lost at 300 K. Another order, even of nearly the same energy, can halve or double a heavy mass.", "These masses can depend strongly on the U, and with the same U two codes differed by a quarter in one of our tests. Real carriers in such a crystal may hop as small polarons, which are left out.", "Coordinates of k are in the reciprocal axes of the conventional cell.", "The remaining notes are on the crystal's structure and ground state.", "In our tests on oxides, the gap in r²SCAN with a U missed measured ones by 0.5 eV on average, and was about as often too wide as too narrow.", "r²SCAN+U can choose the wrong magnetic order, or give one to a crystal that really has none."], "caution": "Some of these results are doubtful; see the notes after them.", "values": {"electron_mass_mₑ": 8.6, "electron_masses_by_direction_mₑ": {"in the ab plane": 6.1, "along c": 46}, "electron_density_of_states_mass_mₑ": 20, "effective_density_of_conduction_states_at_300_K_per_cm3": 2.2e+21, "conduction_bottom_at": "near k = (0.25, 0.33, 0.67)", "distance_to_the_next_conduction_band_of_its_spin_eV": 0.67, "hole_mass_mₑ": 6.7, "hole_masses_by_direction_mₑ": {"in the ab plane": 6.2, "along c": 7.9}, "hole_density_of_states_mass_mₑ": 17, "effective_density_of_valence_states_at_300_K_per_cm3": 1.8e+21, "valence_top_at": "near k = (0.35, 0.17, 0.85)", "distance_to_the_next_valence_band_of_its_spin_eV": 0.0}, "structure": {"cell": {"a": 4.991, "c": 13.795}, "sites": [["Cr", "6a", 0, 0, 0], ["V", "6a", 0, 0, 0.1975], ["O", "18b", 0.0052, 0.3093, 0.0968]], "relaxed_in": "r²SCAN+U (U = 1 eV on Cr and 1 eV on V)", "starting_structure": "a calculated one from the Materials Project"}, "ground_state": {"method": "r²SCAN+U", "program": "dft", "energy_above_hull_meV_per_atom": 8, "magnetic_order": "antiferromagnetic", "kind_of_order_is_decided_in_this_method": false}, "notes_on_the_results": {"notes": ["The valence band comes within 0.02 eV of its top at a point near k = (0.33, 0.17, 0.8) too.", "The gap of these bands, 1.54 eV, is well under HSE06's, 3.03, but HSE06 can overstate the gaps of such compounds, so either may be the nearer.", "The remaining notes are on the crystal's structure and ground state.", "The magnetic order is undecided, since the runs disagree on how the lowest states rank.", "In rougher runs, whose k-points may differ, another magnetic order has nearly the lowest one's energy, and a gap in r²SCAN+U that is about 0.7 eV narrower."], "on_the_method": {"known_error": "We have no test on magnets or on bands as narrow as its electrons' and holes', whose masses depend strongly on the functional and the U, and whose real carriers often hop as small polarons."}}, "run_times": {"this_property": ["r²SCAN+U single point with band energies, 5 runs (10 atoms, 432 k-points, spin-polarised): from 9 s (bands at 2 k-points) to 30 s (bands at 320 k-points) on 16 vCPUs (AMD EPYC), summing to 1.7 min.", "BoltzTraP2, band interpolation and Boltzmann transport (10 atoms, 6 bands, 366 irreducible k-points): 9 s on 4 vCPUs (Intel Xeon).", "Together these used 28 vCPU-minutes."]}}